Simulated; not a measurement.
{"case": "Se in place of Si at the interface of NiSi(101) on Si(111)", "method": "The results below are calculated by density functional theory, and not measured. Each follows the name of its functional. The learned potential PET-MAD relaxed 277 starting structures. From its lowest and displacements of the best, r²SCAN in our DFT code (PAW, 500 eV, Gaussian smearing of 0.1 eV) relaxed 23 to 0.02 eV/Å on a shifted 3×3 k-mesh, and gave the listed sites' values on 6×6. The slab has a dipole correction. Its two ends are held, at the distance that PET-MAD's relaxation or else the clean cell gave, unless r²SCAN's stress across it was over 0.3 GPa and so reset that. HSE06, also in our DFT code, ran on the whole cell at r²SCAN's structures. Its value is its difference from r²SCAN on 4×4, added to r²SCAN's. Taking that on 3×3 instead moves the energies and shifts that are given by up to 0.02 eV. For 5 of HSE06's sites our DFT code warned that a state with a gap or unpaired electrons might lie lower, which wasn't pursued. Band edges are the bulk crystal's in the same functional, placed in the cell by the potential at its atoms. For the lower density, only each region's lowest site, and any undistorted rival of a distorted one, were relaxed again by r²SCAN in a wider cell, with spin where they had it and values on 3×3. The meshes leave a change of under about 0.03 eV between the densities unresolved. A site has spin only where a moment is given. Nothing has spin–orbit coupling.", "check_against_measurements": "This method failed its check against measurements: r²SCAN missed 14 segregation and partition energies at silicides and germanides by 0.46 eV (root mean square), against 0.28 eV for guessing zero, though nearly all of those rest on one study each and about half weren't at equilibrium. Its shifts at the lowest site missed 22 measured changes in the effective barrier, mostly at unknown densities of dopant, by 0.26 eV, against 0.29 eV for guessing no change, and had the right sign for only 11 of the 15 that were 0.1 eV or more. No measurement tested the segregation energy from the semiconductor's interior, which site is lowest, the barriers themselves, or any value in HSE06 or at the lower density.", "numerical_checks": "In 24 cases at contacts, r²SCAN single points in VASP came within 0.08 eV of our DFT code's for one segregation energy each and any shift, and a finer k-mesh moved those by up to 0.04 eV. A longer search found no lower site for that energy but for a form of Se in Si that only a dense sheet can take. A slab thinner by a fifth moved four dopants' energies at one contact by up to 0.07 eV from the semiconductor's interior and 0.13 eV from the metal's.", "limits": "This is one ordered interface at 0 K, with one dopant atom in each cell. It has no steps, dislocations, vacancies, clusters or second phases, which can dominate a real sample, and nothing tests whether so much of the dopant would dissolve.", "interface": "Calculated figures here are r²SCAN's, unless another method is named. NiSi (MnP type, space group Pnma, with a = 5.11, b = 3.35 and c = 5.57 Å before straining) is laid with its (101) face on Si(111), and its [1 0 −1] direction along the semiconductor's [1 0 −1]. The semiconductor has r²SCAN's own lattice, and the contact is strained to fit it, by +1.9% along that direction and −0.4% across it. That leaves it under a mean tension of 2.4 GPa, which a relaxed film lacks. That stress lowers a dopant's energy inside the contact by about 0.08 eV for each 5 Å³ that it adds, and does the opposite for one that shrinks the crystal. This orientation was picked because it fits a small cell, and needn't be the one in which a real film grows. The Si ends in a plane of 4 Si. The next plane has 4 Si, and the one over it 4 Ni and 2 Si. At the interface, 3 Si lie off the contact's own sites, and are counted with it. The bonds from the semiconductor to the contact, up to 1.2 times the sum of the covalent radii, are 4 Si–Si of 2.31 to 2.40 Å. The slab has 29 Å of the semiconductor under 15 Å of the contact. The contact's far face is held on the strained crystal's sites, and is bare. Hydrogen closes every bond of the semiconductor's far face. The learned potential PET-MAD searched over where each crystal ends and how the two lie, with single atoms of Ni and Si added or removed, and r²SCAN relaxed 10 of its lowest structures. The lowest of those was taken. Short anneals with that potential then found no lower arrangement of the same atoms. The search may have missed a lower structure, and kept only abrupt ones, so any mixing or further reaction of the two crystals is left out. The structure wasn't compared with a measured one.", "definitions": "The segregation energy is that of the cell with Se on the lowest site found at the interface, less that with it on the lowest found in one side's interior, both in place of Si. It is negative where the dopant prefers the interface, which reaches from about 4.6 Å under the boundary to 3.5 Å over it. The boundary is the height at which Si, below, meets NiSi. The energies in sites count from that lowest site at the interface. Every cell is neutral and has one dopant, so in an interior too the dopants form a sheet. Its carriers can pass to the other side, 1 to 2 nm away, so that reference isn't a bulk crystal's at a set Fermi level. The shift is the doped cell's barrier for electrons less the clean cell's, from the electrostatic potential at the deep atoms of each side, so that it includes any band bending in the first 1 to 2 nm. The barrier for holes changes by as much the other way. A barrier lies between the Fermi level and a band edge of bulk Si, and is negative where the Fermi level is in that band. Se was also tried in place of Ni or as an interstitial, with DFT only where the potential put that near the lowest. Sites that replace different atoms are compared at the chemical potentials that the crystals Si and NiSi set.", "warnings": ["Some of these results are doubtful; see the notes after them."], "dopant_density_in_1e14_per_cm2": 1.95, "segregation_energy_eV": {"from the interior of Si": {"r2SCAN": -2.61, "HSE06": -2.8}, "from the interior of NiSi": {"r2SCAN": -2.41, "HSE06": -2.41}}, "electron_barrier_shift_eV": {"r2SCAN": -0.13, "HSE06": -0.1}, "lowest_site_at_the_interface": {"relaxed_in": "r2SCAN", "place": "the first atomic layer of NiSi", "sort": "in place of Si", "height_over_the_boundary_A": 0.7, "neighbours": "1 Ni at 2.28 Å and 2 Si at 2.30 to 2.45 Å", "replaces_atom": 86}, "partition_energy_eV": {"inside NiSi less inside Si": {"r2SCAN": -0.19, "HSE06": -0.39}}, "barriers_eV": {"r2SCAN": {"clean": {"for electrons": 0.39, "for holes": 0.39}, "doped": {"for electrons": 0.26, "for holes": 0.52}}, "HSE06": {"clean": {"for electrons": 0.52, "for holes": 0.64}, "doped": {"for electrons": 0.42, "for holes": 0.74}}}, "at_a_lower_density_in_r2SCAN": {"dopant_density_in_1e14_per_cm2": 0.97, "segregation_energy_eV": {"from the interior of Si": -2.65, "from the interior of NiSi": -2.54}, "electron_barrier_shift_eV": -0.07, "neighbours_at_the_interface": "1 Ni at 2.28 Å and 2 Si at 2.30 to 2.44 Å"}, "sites": [{"relaxed_in": "r2SCAN", "place": "the interior of Si", "sort": "in place of Si", "height_over_the_boundary_A": -14.5, "neighbours": "4 Si at 2.50 to 2.58 Å", "replaces_atom": 36, "counts_as_the_interface": false, "energy_eV": {"r2SCAN": 2.61, "HSE06": 2.8}, "raises_the_upper_ends_levels_against_the_lowers_by_eV": {"r2SCAN": 0.44}}, {"relaxed_in": "r2SCAN", "place": "the sixth atomic layer of Si", "sort": "in place of Si", "height_over_the_boundary_A": -8.2, "neighbours": "4 Si at 2.50 to 2.60 Å", "replaces_atom": 67, "counts_as_the_interface": false, "energy_eV": {"r2SCAN": 2.55}, "raises_the_upper_ends_levels_against_the_lowers_by_eV": {"r2SCAN": 0.39}}, {"relaxed_in": "r2SCAN", "place": "the third atomic layer of Si", "sort": "in place of Si", "height_over_the_boundary_A": -4.3, "neighbours": "3 Si at 2.43 to 2.48 Å", "replaces_atom": 79, "largest_move_of_another_atom_A": 0.9, "counts_as_the_interface": true, "energy_eV": {"r2SCAN": 1.89, "HSE06": 2.01}, "electron_barrier_shift_eV": {"r2SCAN": -0.39, "HSE06": -0.51}}, {"relaxed_in": "r2SCAN", "place": "the first atomic layer of Si", "sort": "in place of Si", "height_over_the_boundary_A": -1.2, "neighbours": "3 Si at 2.44 to 2.48 Å", "replaces_atom": 85, "largest_move_of_another_atom_A": 1.0, "counts_as_the_interface": true, "energy_eV": {"r2SCAN": 1.56}, "electron_barrier_shift_eV": {"r2SCAN": -0.35}}, {"relaxed_in": "r2SCAN", "place": "the first atomic layer of NiSi", "sort": "in place of Si", "height_over_the_boundary_A": 0.7, "neighbours": "1 Ni at 2.28 Å and 2 Si at 2.30 to 2.45 Å", "replaces_atom": 86, "counts_as_the_interface": true, "energy_eV": {"r2SCAN": 0.0, "HSE06": 0.0}, "electron_barrier_shift_eV": {"r2SCAN": -0.13, "HSE06": -0.1}}, {"relaxed_in": "r2SCAN", "place": "the first atomic layer of NiSi", "sort": "in place of Si", "height_over_the_boundary_A": 0.7, "neighbours": "1 Ni at 2.27 Å and 2 Si at 2.29 to 2.45 Å", "replaces_atom": 86, "counts_as_the_interface": true, "energy_eV": {"r2SCAN": 0.02, "HSE06": 0.02}, "electron_barrier_shift_eV": {"r2SCAN": -0.14, "HSE06": -0.11}}, {"relaxed_in": "r2SCAN", "place": "the first atomic layer of NiSi", "sort": "in place of Si", "height_over_the_boundary_A": 0.9, "neighbours": "2 Si at 2.36 to 2.48 Å and 2 Ni at 2.38 to 2.48 Å", "replaces_atom": 77, "largest_move_of_another_atom_A": 0.6, "counts_as_the_interface": true, "energy_eV": {"r2SCAN": 0.75}, "electron_barrier_shift_eV": {"r2SCAN": -0.1}}, {"relaxed_in": "r2SCAN", "place": "the first atomic layer of NiSi", "sort": "in place of Si", "height_over_the_boundary_A": 0.9, "neighbours": "2 Si at 2.36 to 2.47 Å and 2 Ni at 2.37 to 2.46 Å", "replaces_atom": 77, "largest_move_of_another_atom_A": 0.6, "counts_as_the_interface": true, "energy_eV": {"r2SCAN": 0.79}, "electron_barrier_shift_eV": {"r2SCAN": -0.09}}, {"relaxed_in": "r2SCAN", "place": "the interior of NiSi", "sort": "in place of Si", "height_over_the_boundary_A": 7.9, "neighbours": "6 Ni at 2.28 to 2.44 Å", "replaces_atom": 112, "counts_as_the_interface": false, "energy_eV": {"r2SCAN": 2.41, "HSE06": 2.41}}, {"relaxed_in": "r2SCAN", "place": "the interior of NiSi", "sort": "in place of Si", "height_over_the_boundary_A": 8.4, "neighbours": "6 Ni at 2.30 to 2.44 Å", "replaces_atom": 117, "counts_as_the_interface": false, "energy_eV": {"r2SCAN": 2.49}}], "change_in_an_electrons_potential_energy": {"about": "In r²SCAN, with the dopant on that lowest site: the median over the other atoms in slices of 4 Å, against the deep atoms of Si.", "height_over_the_boundary_A": [-30, -27, -23, -18, -14, -10, -6, -2, 2, 6, 10, 14, 16], "eV": [0.0, 0.0, 0.0, 0.0, 0.0, 0.0, 0.0, 0.0, 0.12, 0.11, 0.13, 0.13, 0.14]}, "structures": {"about": "Cartesian positions in Å, both relaxed in r²SCAN. The doped one has the lowest site at the interface, and began from PET-MAD's relaxed structure. Atoms count from 1.", "cell": [[0.0, 6.6678, 0.0], [-7.6993, 0.0, 0.0], [0.0, 0.0, 60.8106]], "boundary_z": 38.18, "held_atoms": [1, 2, 8, 9, 15, 16, 22, 23, 29, 30, 31, 32, 126, 127, 128, 129, 130, 131, 132, 133, 145, 146, 147, 148, 149, 150, 151, 152], "clean": ["Si -5.764 3.333 7.995", "Si -3.839 4.444 8.755", "Si -3.841 4.445 11.110", "Si -1.916 5.556 11.897", "Si -1.918 5.556 14.254", "Si -7.692 6.667 15.041", "Si -7.694 6.668 17.399", "Si -7.689 6.666 7.995", "Si -5.764 1.110 8.755", "Si -5.766 1.111 11.110", "Si -3.841 2.222 11.897", "Si -3.843 2.222 14.254", "Si -1.918 3.333 15.040", "Si -1.919 3.334 17.398", "Si -1.914 3.333 7.995", "Si -7.689 4.444 8.755", "Si -7.691 4.445 11.110", "Si -5.766 5.556 11.897", "Si -5.767 5.556 14.254", "Si -3.843 6.667 15.041", "Si -3.844 6.668 17.399", "Si -3.839 6.666 7.995", "Si -1.914 1.110 8.755", "Si -1.916 1.111 11.110", "Si -7.691 2.222 11.897", "Si -7.692 2.222 14.254", "Si -5.768 3.333 15.040", "Si -5.769 3.334 17.398", "H -5.764 3.333 6.500", "H -7.689 6.666 6.500", "H -1.914 3.333 6.500", "H -3.839 6.666 6.500", "Si -5.769 1.111 18.185", "Si -5.771 1.112 20.543", "Si -3.846 2.223 21.330", "Si -3.848 2.224 23.688", "Si -1.924 3.335 24.477", "Si -1.927 3.335 26.836", "Si -7.701 4.447 27.620", "Si -7.705 4.447 29.979", "Si -5.787 5.563 30.772", "Si -7.694 4.445 18.184", "Si -7.695 4.445 20.542", "Si -5.770 5.556 21.327", "Si -5.771 5.556 23.684", "Si -3.848 6.668 24.470", "Si -3.850 6.668 26.827", "Si -1.921 1.106 27.607", "Si -1.919 1.102 29.961", "Si -7.706 2.220 30.753", "Si -1.919 1.111 18.186", "Si -1.921 1.112 20.544", "Si -7.696 2.223 21.331", "Si -7.697 2.224 23.690", "Si -5.772 3.335 24.477", "Si -5.774 3.337 26.837", "Si -3.850 4.451 27.625", "Si -3.853 4.455 29.987", "Si -1.925 5.557 30.784", "Si -3.844 4.445 18.184", "Si -3.845 4.445 20.541", "Si -1.921 5.556 21.329", "Si -1.922 5.557 23.686", "Si -7.695 6.667 24.469", "Si -7.695 6.666 26.825", "Si -5.773 1.112 27.617", "Si -5.773 1.114 29.975", "Si -3.835 2.222 30.738", "Si -5.798 5.563 33.134", "Si -3.870 0.010 33.894", "Si -3.900 0.019 36.244", "Si -2.466 1.166 39.442", "Si -7.708 2.221 33.108", "Si -5.756 3.308 33.832", "Si -5.720 3.309 36.163", "Si -3.847 4.466 37.010", "Si -4.459 4.518 39.267", "Si -1.931 5.559 33.153", "Si -0.018 0.022 33.955", "Si -0.022 0.046 36.338", "Si -5.736 1.171 39.537", "Si -3.822 2.220 33.085", "Si -1.918 3.331 33.937", "Si -1.917 3.329 36.315", "Si -7.625 4.435 36.931", "Si -6.796 4.504 39.088", "Ni -0.251 4.511 40.892", "Ni -4.119 6.390 40.586", "Ni -2.935 6.154 42.953", "Ni -6.649 4.504 42.990", "Si -1.287 4.507 42.937", "Si -6.411 6.209 41.332", "Si -1.841 6.068 40.905", "Si -4.433 4.504 42.044", "Ni -4.482 4.506 44.382", "Ni -0.663 6.203 44.421", "Si -2.921 6.168 45.222", "Si -6.087 6.167 44.586", "Si -0.969 4.506 45.960", "Ni -0.275 1.161 40.704", "Ni -4.120 2.625 40.572", "Ni -2.932 2.857 42.950", "Ni -6.735 1.175 43.041", "Si -1.319 1.171 42.796", "Si -6.422 2.802 41.316", "Si -1.830 2.938 40.898", "Si -4.513 1.179 42.290", "Ni -4.459 1.173 44.488", "Ni -0.663 2.810 44.419", "Si -2.919 2.846 45.221", "Si -6.087 2.845 44.589", "Si -0.984 1.173 45.986", "Si -5.783 1.142 37.133", "Si -2.011 1.109 37.122", "Ni -7.106 6.168 46.731", "Ni -3.223 4.506 46.779", "Si -5.490 4.506 46.557", "Ni -0.964 4.506 48.223", "Ni -4.854 6.166 48.154", "Ni -3.620 6.172 50.486", "Ni -7.413 4.506 50.539", "Si -1.994 4.506 50.356", "Si -7.100 6.171 48.990", "Si -2.577 6.169 48.375", "Si -5.177 4.506 49.728", "Ni -5.131 4.506 51.980", "Ni -1.325 6.173 51.924", "Ni -0.077 6.173 54.255", "Ni -3.883 4.506 54.311", "Si -6.162 4.506 54.104", "Si -3.571 6.173 52.748", "Si -6.744 6.173 52.130", "Si -1.636 4.506 53.486", "Ni -7.107 2.845 46.732", "Ni -3.230 1.173 46.799", "Si -5.508 1.172 46.588", "Ni -0.968 1.173 48.227", "Ni -4.854 2.846 48.154", "Ni -3.620 2.840 50.486", "Ni -7.413 1.172 50.532", "Si -1.996 1.172 50.365", "Si -7.100 2.842 48.990", "Si -2.577 2.843 48.376", "Si -5.171 1.172 49.724", "Ni -5.131 1.172 51.980", "Ni -1.325 2.839 51.924", "Ni -0.077 2.839 54.255", "Ni -3.883 1.172 54.311", "Si -6.162 1.172 54.104", "Si -3.571 2.839 52.748", "Si -6.744 2.839 52.130", "Si -1.636 1.172 53.486"], "doped": ["Si -5.764 3.333 7.935", "Si -3.839 4.444 8.695", "Si -3.848 4.445 11.051", "Si -1.924 5.556 11.838", "Si -1.931 5.557 14.196", "Si -7.706 6.668 14.983", "Si -7.713 6.668 17.341", "Si -7.689 6.666 7.935", "Si -5.764 1.110 8.695", "Si -5.773 1.111 11.050", "Si -3.849 2.222 11.838", "Si -3.856 2.223 14.195", "Si -1.932 3.333 14.982", "Si -1.939 3.334 17.340", "Si -1.914 3.333 7.935", "Si -7.689 4.444 8.695", "Si -7.697 4.445 11.051", "Si -5.774 5.556 11.838", "Si -5.780 5.557 14.196", "Si -3.857 6.668 14.983", "Si -3.864 6.668 17.341", "Si -3.839 6.666 7.935", "Si -1.914 1.110 8.695", "Si -1.923 1.111 11.050", "Si -7.698 2.222 11.838", "Si -7.705 2.223 14.195", "Si -5.781 3.334 14.982", "Si -5.788 3.334 17.340", "H -5.764 3.333 6.440", "H -7.689 6.666 6.440", "H -1.914 3.333 6.440", "H -3.839 6.666 6.440", "Si -5.790 1.112 18.128", "Si -5.797 1.113 20.487", "Si -3.873 2.224 21.274", "Si -3.881 2.225 23.632", "Si -1.957 3.336 24.421", "Si -1.966 3.336 26.781", "Si -7.742 4.450 27.565", "Si -7.753 4.454 29.924", "Si -5.833 5.564 30.721", "Si -7.714 4.445 18.127", "Si -7.721 4.446 20.485", "Si -5.797 5.556 21.270", "Si -5.803 5.556 23.627", "Si -3.882 6.668 24.415", "Si -3.889 6.669 26.772", "Si -1.960 1.106 27.551", "Si -1.963 1.101 29.905", "Si -7.752 2.227 30.692", "Si -1.940 1.112 18.128", "Si -1.947 1.113 20.487", "Si -7.723 2.224 21.274", "Si -7.730 2.226 23.633", "Si -5.806 3.336 24.421", "Si -5.814 3.338 26.782", "Si -3.891 4.451 27.570", "Si -3.901 4.454 29.932", "Si -1.977 5.557 30.733", "Si -3.864 4.445 18.126", "Si -3.871 4.446 20.484", "Si -1.948 5.557 21.272", "Si -1.955 5.558 23.631", "Si -7.728 6.668 24.412", "Si -7.733 6.669 26.768", "Si -5.812 1.113 27.564", "Si -5.818 1.116 29.923", "Si -3.876 2.220 30.684", "Si -5.854 5.568 33.083", "Si -3.931 0.011 33.863", "Si -3.987 0.009 36.222", "Si -2.533 1.144 39.435", "Si -7.758 2.236 33.045", "Si -5.797 3.308 33.770", "Si -5.766 3.260 36.098", "Si -3.928 4.452 36.983", "Si -4.450 4.470 39.287", "Si -1.994 5.563 33.104", "Si -0.081 0.039 33.878", "Si -0.109 0.044 36.251", "Si -5.779 1.155 39.544", "Si -3.866 2.215 33.031", "Si -1.969 3.335 33.896", "Si -1.997 3.298 36.290", "Si -7.676 4.420 36.755", "Se -6.849 4.734 38.881", "Ni -0.258 4.488 40.863", "Ni -4.157 6.359 40.579", "Ni -2.932 6.150 42.950", "Ni -6.655 4.502 42.975", "Si -1.295 4.501 42.889", "Si -6.439 6.267 41.419", "Si -1.833 6.090 40.911", "Si -4.449 4.498 42.044", "Ni -4.473 4.508 44.380", "Ni -0.658 6.182 44.415", "Si -2.915 6.161 45.221", "Si -6.078 6.157 44.597", "Si -0.966 4.506 45.971", "Ni -0.292 1.203 40.711", "Ni -4.148 2.617 40.569", "Ni -2.939 2.857 42.949", "Ni -6.734 1.183 43.097", "Si -1.319 1.176 42.814", "Si -6.411 2.762 41.393", "Si -1.858 2.921 40.892", "Si -4.508 1.164 42.304", "Ni -4.449 1.169 44.504", "Ni -0.660 2.830 44.415", "Si -2.917 2.850 45.219", "Si -6.075 2.857 44.602", "Si -0.975 1.172 45.973", "Si -5.880 1.115 37.123", "Si -2.087 1.080 37.103", "Ni -7.105 6.166 46.729", "Ni -3.217 4.505 46.789", "Si -5.483 4.506 46.558", "Ni -0.961 4.506 48.227", "Ni -4.850 6.167 48.155", "Ni -3.617 6.171 50.485", "Ni -7.411 4.506 50.537", "Si -1.992 4.506 50.360", "Si -7.098 6.173 48.990", "Si -2.573 6.172 48.376", "Si -5.175 4.506 49.729", "Ni -5.131 4.506 51.980", "Ni -1.325 6.173 51.924", "Ni -0.077 6.173 54.255", "Ni -3.883 4.506 54.311", "Si -6.162 4.506 54.104", "Si -3.571 6.173 52.748", "Si -6.744 6.173 52.130", "Si -1.636 4.506 53.486", "Ni -7.105 2.846 46.731", "Ni -3.223 1.173 46.793", "Si -5.505 1.172 46.596", "Ni -0.964 1.172 48.220", "Ni -4.850 2.845 48.156", "Ni -3.617 2.841 50.485", "Ni -7.412 1.172 50.533", "Si -1.993 1.172 50.364", "Si -7.098 2.839 48.990", "Si -2.573 2.839 48.376", "Si -5.168 1.172 49.726", "Ni -5.131 1.172 51.980", "Ni -1.325 2.839 51.924", "Ni -0.077 2.839 54.255", "Ni -3.883 1.172 54.311", "Si -6.162 1.172 54.104", "Si -3.571 2.839 52.748", "Si -6.744 2.839 52.130", "Si -1.636 1.172 53.486"]}, "notes_on_the_results": {"warnings": ["On some of the other sites r²SCAN's Fermi level reaches a band edge, which limits their shifts."]}, "run_times": ["r²SCAN relaxation in our DFT code, 36 runs (152 to 304 atoms): 186 to 601 s each on 16 vCPUs (AMD EPYC, Intel Xeon).", "search of the dopant's sites with the learned potential PET-MAD (152 atoms): 844 s on 16 vCPUs (AMD EPYC).", "r²SCAN single point in our DFT code, 30 runs (152 to 304 atoms): 123 to 745 s each on 16 vCPUs (AMD EPYC, Intel Xeon).", "HSE06 single point in our DFT code, 12 runs (152 atoms): 284 to 576 s each on 32 vCPUs (AMD EPYC).", "r²SCAN band edges of a bulk crystal in our DFT code, 2 runs (2 atoms): 5 s each on 16 vCPUs (AMD EPYC).", "HSE06 band edges of a bulk crystal in our DFT code (2 atoms): 7 s on 16 vCPUs (AMD EPYC)."]}